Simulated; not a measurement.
{"formula": "CdZn2Te3", "space_group": "Cc", "property": "Bader charges", "method": {"name": "r²SCAN+rVV10, with Bader's analysis of the density", "program": "our DFT code", "known_error": "In our tests on over 100 crystals, our DFT code's and VASP's mean charges of an element differed by 0.01 e in the median, and by about 0.3 e at most, in perchlorates, where our DFT code's match a calculation with all the electrons."}, "notes": ["A Bader charge is not an oxidation state: in a salt it's usually smaller, and in an alloy it also counts how the atoms share the space.", "Our own script averages the atoms' charges, and gives any maximum of the density on a bond between two like atoms of a non-metal or metalloid to those atoms.", "The values leave out spin–orbit coupling.", "The remaining notes are on the crystal's structure and ground state.", "The gap in r²SCAN+rVV10 is typically 20 to 30% too narrow, by our tests.", "With spin–orbit coupling a gap in r²SCAN+rVV10 is usually too narrow, so it needn't be nearer the real one than the gap without."], "structure": {"cell": {"a": 7.615, "b": 13.228, "c": 7.598, "beta": 109.17}, "sites": [["Cd", "4a", 0, 0.0861, 0], ["Zn", "4a", 0.0007, 0.417, 0.0018], ["Zn", "4a", 0.001, 0.2541, 0.5027], ["Te", "4a", 0.1093, 0.4182, 0.3698], ["Te", "4a", 0.1332, 0.2599, 0.8716], ["Te", "4a", 0.1359, 0.0926, 0.3903]], "relaxed_in": "r²SCAN+rVV10", "starting_structure": "a calculated one from the Alexandria database"}, "values": {"mean_charges_e": {"Cd": 0.59, "Zn": 0.6, "Te": -0.6}, "mean_basin_volumes_Å3": {"Cd": 24.0, "Zn": 17.0, "Te": 40.9}}, "ground_state": {"method": "r²SCAN+rVV10", "program": "our DFT code", "energy_above_hull_meV_per_atom": 5, "magnetic_order": "none"}, "run_times": {"this_property": ["Our DFT code, r²SCAN+rVV10 single point with Bader charges (12 atoms, 5×5×5 k-mesh): 17 s on 16 vCPUs (AMD EPYC)."]}}